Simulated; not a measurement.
{"formula": "Sc4CSe2S", "space_group": "P2/m", "property": "Bader charges", "method": {"name": "r²SCAN, with Bader's analysis of the density", "program": "our DFT code", "known_error": "In our tests on over 100 crystals, our DFT code's and VASP's mean charges of an element differed by 0.01 e in the median, and by about 0.3 e at most, in perchlorates, where our DFT code's match a calculation with all the electrons."}, "notes": ["Sites are numbered by element in the order of the structure's list, and are given only where an element's atoms differ by 0.05 e or more.", "A Bader charge is not an oxidation state: in a salt it's usually smaller, and in an alloy it also counts how the atoms share the space.", "Our own script averages the atoms' charges, and gives any maximum of the density on a bond between two like atoms of a non-metal or metalloid to those atoms.", "Electrons between the atoms, as in an electride, count as an atom's unless the density has a maximum there."], "values": {"mean_charges_e": {"Sc": 1.67, "C": -2.31, "Se": -1.4, "S": -1.59}, "charges_of_unlike_sites_e": {"Se1": -1.43, "Se2": -1.36}, "mean_basin_volumes_Å3": {"Sc": 10.6, "C": 19.6, "Se": 27.9, "S": 24.1}}, "structure": {"cell": {"a": 6.362, "b": 3.62, "c": 6.499, "beta": 108.69}, "sites": [["Sc", "2m", 0.2316, 0, 0.7888], ["Sc", "2n", 0.2109, 0.5, 0.2045], ["C", "1a", 0, 0, 0], ["Se", "1f", 0, 0.5, 0.5], ["Se", "1g", 0.5, 0, 0.5], ["S", "1e", 0.5, 0.5, 0]], "relaxed_in": "r²SCAN", "starting_structure": "a calculated one from the Alexandria database"}, "ground_state": {"method": "r²SCAN", "program": "our DFT code", "energy_above_hull_meV_per_atom": 8, "magnetic_order": "none"}, "run_times": {"this_property": ["Our DFT code, r²SCAN single point with Bader charges (8 atoms, 616 k-points): 14 s on 16 vCPUs (AMD EPYC)."]}}